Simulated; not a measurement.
{"formula": "La2Rh4Ga3", "space_group": "Cmce", "property": "Bader charges", "method": {"name": "r²SCAN, with Bader's analysis of the density", "program": "our DFT code", "known_error": "In our tests on over 100 crystals, our DFT code's and VASP's mean charges of an element differed by 0.01 e in the median, and by about 0.3 e at most, in perchlorates, where our DFT code's match a calculation with all the electrons."}, "notes": ["Sites are numbered by element in the order of the structure's list, and are given only where an element's atoms differ by 0.05 e or more.", "A Bader charge is not an oxidation state: in a salt it's usually smaller, and in an alloy it also counts how the atoms share the space.", "Our own script averages the atoms' charges, and gives any maximum of the density on a bond between two like atoms of a non-metal or metalloid to those atoms.", "Electrons between the atoms, as in an electride, count as an atom's unless the density has a maximum there."], "structure": {"cell": {"a": 5.709, "b": 15.808, "c": 7.244}, "sites": [["La", "8f", 0, 0.1084, 0.4209], ["Rh", "8e", 0.25, 0.4312, 0.25], ["Rh", "8f", 0, 0.1794, 0.0217], ["Ga", "4a", 0, 0, 0], ["Ga", "8e", 0.25, 0.2714, 0.25]], "relaxed_in": "r²SCAN", "starting_structure": "a calculated one from the Open Quantum Materials Database"}, "values": {"mean_charges_e": {"La": 1.44, "Rh": -0.87, "Ga": 0.2}, "charges_of_unlike_sites_e": {"Rh1": -0.83, "Rh2": -0.91, "Ga1": 0.09, "Ga2": 0.26}, "mean_basin_volumes_Å3": {"La": 20.2, "Rh": 19.8, "Ga": 14.6}}, "ground_state": {"method": "r²SCAN", "program": "our DFT code", "energy_above_hull_meV_per_atom": 16, "magnetic_order": "none"}, "run_times": {"this_property": ["Our DFT code, r²SCAN single point with Bader charges (18 atoms, 320 k-points): 37 s on 16 vCPUs (Intel Xeon)."]}}